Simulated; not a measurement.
{"formula": "KNa2YSi6O15", "space_group": "Imma", "property": "point defect", "of": {"defect": "F on O's site", "site": ["O", "16j", 0.1906, 0.0862, 0.0847]}, "method": {"name": "DD-RSH-CAM supercell at one k-point, with the atoms held where r²SCAN left them after a search in PBEsol, and corrected for its size", "program": "VASP 6.6.1, with our DFT code for the band gap and the permittivities, and pydefect 0.10.1 for the correction", "known_error": "Seventeen donors' levels were 0.19 eV from measured ones on average, but the six deeper than 0.1 eV were 0.4 off and the worst 1.7."}, "notes": ["Only the nearest neighbours are listed, so longer bonds may be left out.", "In our tests on nine oxides of Zn, Cd or main-group metals, DD-RSH-CAM's gap was always wider than the measured one, by 0.7 eV on average. So this gap may be too wide, and levels may lie nearer one edge or both than is given.", "The remaining notes are on the crystal's structure and ground state.", "The gap in r²SCAN is typically 20 to 30% too narrow, by our tests."], "caution": "Some of these results are doubtful; see the notes after them.", "values": {"host_band_gap_eV": 9.59, "stable_charges": [1, -1], "transition_levels": [{"charges": "+1/-1", "above_valence_band_eV": 7.45, "below_conduction_band_eV": 2.14}]}, "structure": {"cell": {"a": 8.567, "b": 14.973, "c": 10.611}, "sites": [["K", "4e", 0, 0.25, 0.1803], ["Na", "8g", 0.25, 0.508, 0.25], ["Y", "4a", 0, 0, 0], ["Si", "8h", 0, 0.15, 0.7154], ["Si", "16j", 0.1722, 0.1456, 0.4686], ["O", "4e", 0, 0.25, 0.7749], ["O", "8h", 0, 0.0724, 0.8163], ["O", "8h", 0, 0.1202, 0.408], ["O", "8i", 0.2043, 0.25, 0.429], ["O", "16j", 0.1526, 0.1391, 0.6218], ["O", "16j", 0.1906, 0.0862, 0.0847]], "relaxed_in": "r²SCAN", "starting_structure": "a calculated one from the Materials Project"}, "ground_state": {"method": "r²SCAN", "program": "our DFT code", "energy_above_hull_meV_per_atom": 0, "magnetic_order": "none"}, "notes_on_the_results": {"notes": ["Charges from +1 to −1 were calculated, in a supercell of 100 atoms whose images lie 10.1 Å apart. There, at one mean-value k-point, away from Γ, VASP relaxed 13 defect structures with PBEsol, and then, with r²SCAN, the best at each charge that the defect held. A relaxation stops, often at its first step in the second functional, once it is predicted to gain under 4 meV more in the first or 8 meV in the second, and that gain is counted. One that runs out of steps may have up to 50 meV left. The size correction (after Kumagai and Oba) uses a static permittivity of 5.8 to 7.6 by axis. Of three sites it is on the one that is lowest at a charge of +1, by 1.20 and 1.21 eV in PBEsol. Its other charges were started only there, and on another site its levels may differ. Of the six sites that O has, only three were calculated.", "VASP then ran DD-RSH-CAM on three of the defect's structures and on the perfect cell, with the atoms held. Those are the states that were stable in r²SCAN or might become so, and the hybrid hasn't tested any other charge. The valence-band top is the perfect cell's highest level, moved by r²SCAN's step from its k-point to the true top, and the gap of 9.6 eV is DD-RSH-CAM's by our DFT code. DD-RSH-CAM's share of exact exchange falls from 100% at short range to 41% at long range, which is the inverse of the crystal's electronic permittivity, and is half way between at 0.4 Å.", "As the Fermi level rises through the gap, the defect's charge goes from +1 to −1. (+1/−1) lies 7.45 eV above the valence-band top and 2.14 eV below the conduction-band bottom. It takes more than one electron at once (negative U), and there the charge 0 lies 0.75 eV higher.", "Counting from the valence-band top, the study from r²SCAN's energies, in HSE06's gap of 6.7 eV, has (+1/−1) at 5.26 eV. That puts (+1/−1) 1.44 eV below HSE06's conduction-band bottom.", "At a charge of +1, it has 1 Si at 1.63 Å and 1 Na at 2.43 Å, where O had 1 Si at 1.58 Å, 1 Y at 2.27 Å and 1 Na at 2.31 Å (of which 1 Y is now 2.57 Å away). At a charge of −1, it has 1 Na at 2.22 Å, 1 Y at 2.23 Å, 1 K at 2.55 Å and 3 O at 2.62 to 2.68 Å, where O had 1 Si at 1.58 Å, 1 Y at 2.27 Å and 1 Na at 2.31 Å (of which 1 Si is now 2.83 Å away), and lies 1.4 Å off the site.", "At a charge of +1, DD-RSH-CAM leaves a force of 1.0 eV/Å, net of any in the perfect cell, on an atom, so that state might gain up to some tenths of an eV by relaxing."]}, "run_times": {"this_property": ["Our DFT code, r²SCAN DFPT permittivity and Born charges with their ground state (50 atoms, 16 k-points, further k-points of its own for the field's response): 48 s on 16 vCPUs (Intel Xeon).", "Our DFT code, RPA@r²SCAN dielectric matrix at one q-point with its ground state (50 atoms, 1 k-point, 2,839 empty bands, 100 eV screening cutoff): 2.4 min on 16 vCPUs (Intel Xeon).", "Our DFT code, DD-RSH-CAM single point (50 atoms, 16 k-points): 98 s on 32 vCPUs (AMD EPYC).", "Our DFT code, DD-RSH-CAM's screened stand-in single point with band energies (50 atoms, 16 k-points, bands at 2 k-points): 4.2 min on 32 vCPUs (Intel Xeon).", "Our DFT code, r²SCAN single point (50 atoms, 16 k-points): 23 s on 4 vCPUs (AMD EPYC).", "Our DFT code, HSE06 single point with band energies (50 atoms, 16 k-points, bands at 2 k-points): 3.1 min on 32 vCPUs (AMD EPYC).", "Our DFT code, r²SCAN single point with band energies (50 atoms, 36 k-points, bands at 4 k-points): 26 s on 16 vCPUs (AMD EPYC).", "Our DFT code, r²SCAN DFPT Γ-point phonons, permittivity and Born charges with their ground state (50 atoms, 16 k-points, further k-points of its own for the field's response): 2.2 min on 16 vCPUs (AMD EPYC).", "pydefect, finite-size charge corrections, 14 runs: 2 to 4 s each on 4 vCPUs (AMD EPYC), summing to 44 s.", "Its runs, timed or not, include those on the perfect crystal, and the semilocal search for the defect's structures."]}}